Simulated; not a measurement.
{"formula": "Ta3Cu3N", "space_group": "Fd-3m", "property": "relaxed structure and formation energy", "method": {"name": "r²SCAN", "program": "dft", "known_error": "On alloys and other crystals with few anions or none in our tests, it missed measured formation enthalpies by 0.05 eV per atom and volumes by 1.5% on average. Its competing phases and elements may have used any of our builds. Put on one zero, their energies agreed within 0.13 meV per atom in nine of ten, but about one magnetic run in fifty ended in another state."}, "notes": ["A learned potential took the relaxation's first steps, and DFT finished it. No distortion of lower symmetry was looked for, except any that an order of spins or orbitals brings, so the crystal may be unstable against one.", "The values with spin–orbit coupling rest on a further run, with no atom moved. All the others leave it out.", "The hull is built from a list of measured and predicted phases of these elements, in the same method. Most of those were relaxed by a learned potential and then loosely by DFT, which in a few left the potential's cell as it was.", "In our tests the cohesive energies of 22 transition metals missed by 0.4 eV per atom on average, and a compound carries its elements' errors in proportion.", "The states at the Fermi level are averaged over about 0.1 eV.", "A label such as Cu1 counts that element's sites, in the structure's order.", "The formation energy is relative to bcc Ta, fcc Cu and N₂ molecules.", "Our list of phases has no other structure of this formula, so none was compared."], "structure": {"origin_choice": 2, "cell": {"a": 11.401}, "sites": [["Ta", "48f", 0.4412, 0.125, 0.125], ["Cu", "16c", 0, 0, 0], ["Cu", "32e", 0.2068, 0.2068, 0.2068], ["N", "16d", 0.5, 0.5, 0.5]], "relaxed_in": "r²SCAN", "before_relaxation": {"source": "a calculated one from the Alexandria database", "space_group": "Fd-3m", "origin_choice": 2, "cell": {"a": 11.482}, "sites": [["Ta", "48f", 0.4411, 0.125, 0.125], ["Cu", "16c", 0, 0, 0], ["Cu", "32e", 0.2072, 0.2072, 0.2072], ["N", "16d", 0.5, 0.5, 0.5]]}}, "values": {"formation_energy_eV_per_atom": -0.415, "energy_above_hull_meV_per_atom": 54, "cohesive_energy_eV_per_atom": 6.18, "band_gap_eV": 0.0, "states_at_fermi_level_per_eV_per_atom": 0.55, "unenhanced_sommerfeld_coefficient_mJ_per_K2_per_mol_of_atoms": 1.3, "density_g_per_cm3": 13.4, "volume_Å3_per_atom": 13.23, "magnetic_order": "none", "formation_energy_with_spin_orbit_eV_per_atom": -0.421, "band_gap_with_spin_orbit_eV": 0.0, "states_at_fermi_level_with_spin_orbit_per_eV_per_atom": 0.53, "dimensions_of_bonding": 3, "is_polar": false, "nearest_neighbours_Å": {"Ta–N": 2.12, "Cu–Cu": 2.46}, "neighbours": {"Ta": "2 N at 2.12 Å (143° apart), 6 Cu (2 at 2.72, 2 at 2.97 and 2 at 2.98 Å) and 8 Ta (4 at 2.96 and 4 at 3.04 Å)", "Cu1": "6 Cu at 2.46 Å and 6 Ta at 2.97 Å [icosahedron]", "Cu2": "6 Cu (3 at 2.46 and 3 at 2.64 Å) and 6 Ta (3 at 2.72 and 3 at 2.98 Å)", "N": "6 Ta at 2.12 Å [NTa₆ octahedron]"}, "lowest_mixture_of_other_formulas": [{"formula": "Ta4Cu2N", "space_group": "Fd-3m", "share_of_atoms": 0.5, "formation_energy_eV_per_atom": -0.494, "structure_is_by_analogy": true}, {"formula": "Cu", "share_of_atoms": 0.286}, {"formula": "Ta2N", "space_group": "P-31m", "share_of_atoms": 0.214, "formation_energy_eV_per_atom": -1.035, "structure_is_from": "the Materials Project"}], "energy_above_that_mixture_meV_per_atom": 54}, "notes_on_the_results": {"notes": ["No lower state came from starting with parallel or opposed spins."]}, "run_times": {"relaxation_and_ground_state": ["The learned potential PET-MAD, first guess at the structure, which DFT may not use (28 atoms): 12 s on 4 vCPUs (AMD EPYC).", "r²SCAN single point, 4 runs (28 atoms): from 8 s (108 k-points, light settings) to 20 s (6×6×6 k-mesh) on 4 vCPUs (AMD EPYC), summing to 52 s.", "r²SCAN single point, 10 runs (spin-polarised, light settings): from 8 s (28 atoms, 5×5×5 k-mesh) to 44 s (56 atoms, 54 k-points) on 16 vCPUs, summing to 3.3 min.", "r²SCAN relaxation, 2 runs (28 atoms): 7 s (5×5×5 k-mesh, 5 steps) and 17 s (6×6×6 k-mesh, 4 steps) on 16 vCPUs.", "r²SCAN single point with band energies (28 atoms, 5×5×5 k-mesh, bands at 29 k-points): 8 s on 16 vCPUs (AMD EPYC).", "r²SCAN single point with density of states (28 atoms, 4×4×4 k-mesh, 8×8×8 k-mesh for the density of states): 11 s on 16 vCPUs (Intel Xeon).", "r²SCAN+SOC single point with density of states (28 atoms, 4×4×4 k-mesh, 8×8×8 k-mesh for the density of states): 2.3 min on 16 vCPUs (Intel Xeon).", "Together these used 1.8 vCPU-hours."]}}